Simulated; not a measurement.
{"formula": "K3TmSi2O7", "space_group": "P6_3/mcm", "property": "electric field gradients and quadrupole couplings", "method": {"name": "r²SCAN", "program": "our DFT code", "known_error": "In our tests on 74 crystals, 83 quadrupole couplings of various elements lay typically 10% from the measured ones, and within 25% four times in five, though small ones can be far off."}, "notes": ["The gradients are for atoms at rest. Vzz is the tensor's principal value of largest size. A coupling is the size of eQVzz/h, for the isotope's tabulated quadrupole moment Q (Stone, IAEA, INDC(NDS)-0833, 2021). A site's number counts its element's sites in the structure's order.", "Any hyperfine field from the 4f moments of Tm is left out.", "The remaining notes are on the crystal's structure and ground state.", "Tm is calculated as trivalent, with its 4f electrons held in the core, so their moment and levels are left out. Its PAW file is pslibrary's, regenerated with an added f projector that was set by agreement with VASP.", "Tm's empty 4f level may really lie below the conduction band, and narrow the gap.", "The gap in r²SCAN is usually too narrow, unless a real 4f level lies inside it."], "caution": "Some of these results are doubtful; see the notes after them.", "values": {"sites": {"K1": {"Vzz_1e21_V_per_m2": -5.4, "asymmetry": 0.0, "Vzz_axis": "along c", "isotope": "39K", "quadrupole_coupling_size_MHz": 7.88, "highest_NQR_line_MHz": 3.94}, "K2": {"Vzz_1e21_V_per_m2": -2.43, "asymmetry": 0.0, "Vzz_axis": "along c", "isotope": "39K", "quadrupole_coupling_size_MHz": 3.54, "highest_NQR_line_MHz": 1.77}, "K3": {"Vzz_1e21_V_per_m2": 4.21, "asymmetry": 0.69, "Vzz_axis": "at 89° to its shortest bond (to O)", "isotope": "39K", "quadrupole_coupling_size_MHz": 6.14, "highest_NQR_line_MHz": 3.3}, "Tm1": {"Vzz_1e21_V_per_m2": null}, "Tm2": {"Vzz_1e21_V_per_m2": null}, "Si": {"Vzz_1e21_V_per_m2": 2.68, "asymmetry": 0.2}, "O1": {"Vzz_1e21_V_per_m2": 6.87, "asymmetry": 0.51, "isotope": "17O", "quadrupole_coupling_size_MHz": 4.25, "highest_NQR_line_MHz": 1.22}, "O2": {"Vzz_1e21_V_per_m2": 4.14, "asymmetry": 0.08, "isotope": "17O", "quadrupole_coupling_size_MHz": 2.56, "highest_NQR_line_MHz": 0.768}, "O3": {"Vzz_1e21_V_per_m2": 4.26, "asymmetry": 0.11, "isotope": "17O", "quadrupole_coupling_size_MHz": 2.64, "highest_NQR_line_MHz": 0.789}}}, "structure": {"cell": {"a": 9.772, "c": 14.247}, "sites": [["K", "2b", 0, 0, 0], ["K", "4c", "1/3", "2/3", 0.25], ["K", "12k", 0.3321, 0, 0.0912], ["Tm", "2a", 0, 0, 0.25], ["Tm", "4d", "1/3", "2/3", 0], ["Si", "12k", 0.3423, 0, 0.6425], ["O", "6g", 0.5896, 0, 0.25], ["O", "12k", 0.1766, 0, 0.6488], ["O", "24l", 0.1565, 0.4786, 0.5907]], "relaxed_in": "r²SCAN", "starting_structure": "a measured one from the Crystallography Open Database"}, "ground_state": {"method": "r²SCAN", "program": "our DFT code", "energy_above_hull_meV_per_atom": 0, "magnetic_order_without_4f_moments": "none"}, "notes_on_the_results": {"notes": ["In 10²¹ V/m², Vzz comes out as −18.9 (asymmetry 0.00) at Tm1 and −1.25 (asymmetry 0.00) at Tm2. That isn't given as a value, since the 4f electrons are frozen as a round shell, which leaves out their own gradient."]}, "run_times": {"this_property": ["Our DFT code, r²SCAN single point with electric field gradients (78 atoms, 48 k-points): 14 s on 16 vCPUs (AMD EPYC)."]}}